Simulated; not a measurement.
{"formula": "CuCo4FeSe8", "space_group": "F-43m", "property": "electric field gradients and quadrupole couplings", "method": {"name": "r²SCAN", "program": "dft", "known_error": "In our tests on 74 crystals, none a known magnet or with a U, 83 quadrupole couplings lay typically 10% from the measured ones, but small ones can be far off, and in four salts with nearly degenerate d orbitals Fe's Mössbauer splittings were mostly 1.6 to 3 times too large."}, "notes": ["The gradients are for atoms at rest. Vzz is the tensor's principal value of largest size. A coupling is the size of eQVzz/h, for the isotope's tabulated quadrupole moment Q (Stone, IAEA, INDC(NDS)-0833, 2021). A site's number counts its element's sites in the structure's order.", "The remaining notes are on the crystal's structure and ground state.", "r²SCAN's large moments can open a gap in a chalcogenide or pnictide of Fe, Co or Ni that is really a metal, as FeSe is, though a real gap may also be over twice as wide.", "r²SCAN can choose the wrong magnetic order, or give one to a crystal that really has none."], "caution": "The crystal's structure or ground state is in some doubt; see the notes after the results.", "structure": {"cell": {"a": 10.016}, "sites": [["Cu", "4a", 0, 0, 0], ["Co", "16e", 0.6268, 0.6268, 0.6268], ["Fe", "4c", 0.25, 0.25, 0.25], ["Se", "16e", 0.3865, 0.3865, 0.3865], ["Se", "16e", 0.862, 0.862, 0.862]], "relaxed_in": "r²SCAN", "starting_structure": "a calculated one, made by putting other elements into a structure from the Materials Project or the Crystallography Open Database and relaxing it with the learned potential PET-OMat"}, "values": {"sites": {"Cu": {"Vzz_1e21_V_per_m2": -0.039, "asymmetry": 0.0, "isotope": "63Cu", "quadrupole_coupling_size_MHz": 0.208, "highest_NQR_line_MHz": 0.104}, "Co": {"Vzz_1e21_V_per_m2": -2.23, "asymmetry": 0.0, "Vzz_axis": "along ⟨111⟩", "isotope": "59Co", "quadrupole_coupling_size_MHz": 22.6, "highest_NQR_line_MHz": 4.85}, "Fe": {"Vzz_1e21_V_per_m2": -0.32, "asymmetry": 0.0}, "Se1": {"Vzz_1e21_V_per_m2": 0.49, "asymmetry": 0.76}, "Se2": {"Vzz_1e21_V_per_m2": 1.2, "asymmetry": 0.33}}}, "ground_state": {"method": "r²SCAN", "program": "dft", "energy_above_hull_meV_per_atom": 10, "magnetic_order": "antiferromagnetic", "kind_of_order_is_decided_in_this_method": false}, "notes_on_the_results": {"notes": ["Among the atoms of Co, Vzz lies along 4 different directions.", "By Löwdin's projections, Co's d orbitals hold 7.82 electrons, and dxy + dx²−y² − (dxz + dyz)/2 − dz² is −0.04, with z along the axis of Vzz. These counts move charge from anions to cations, so they compare only between sites with like neighbours, and to about 0.03 electron. A positive imbalance makes Vzz more positive, but uneven p orbitals, which aren't counted, often outweigh it.", "The gradients are those of the magnetic state, whose order, uneven filling of the orbitals or slight distortion can give a site a gradient or an asymmetry that the structure's symmetry forbids. Where it makes a site's atoms differ, the largest is given. Vzz runs from −2.23 to −2.16 at Co, from +0.47 to +0.49 at Se1 and from +0.66 to +1.20 at Se2. An NQR line leaves out the hyperfine field of that order, which would split it.", "The remaining notes are on the crystal's structure and ground state.", "The magnetic order is undecided, since the states that were compared may fill their orbitals differently."]}, "run_times": {"this_property": ["r²SCAN single point with electric field gradients (28 atoms, 108 k-points, spin-polarised): 1.9 min on 16 vCPUs (AMD EPYC).", "r²SCAN single point (28 atoms, 108 k-points, spin-polarised): 3.1 min on 16 vCPUs (AMD EPYC).", "Together these used 80 vCPU-minutes."]}}